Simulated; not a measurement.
{"formula": "La3NiGa5", "space_group": "P-62m", "property": "relaxed structure and formation energy", "method": {"name": "r²SCAN", "program": "dft", "known_error": "On alloys and other crystals with few anions or none in our tests, it missed measured formation enthalpies by 0.05 eV per atom and volumes by 1.5% on average. Its competing phases and elements may have used any of our builds. Put on one zero, their energies agreed within 0.13 meV per atom in nine of ten, but about one magnetic run in fifty ended in another state."}, "notes": ["A learned potential took the relaxation's first steps, and DFT finished it. No distortion of lower symmetry was looked for, except any that an order of spins or orbitals brings, so the crystal may be unstable against one.", "The hull is built from a list of measured and predicted phases of these elements, in the same method. Most of those were relaxed by a learned potential and then loosely by DFT, which in a few left the potential's cell as it was.", "In our tests the cohesive energies of 22 transition metals missed by 0.4 eV per atom on average, and a compound carries its elements' errors in proportion.", "The states at the Fermi level are averaged over about 0.1 eV.", "A label such as Ga1 counts that element's sites, in the structure's order.", "The formation energy is relative to double hcp La, ferromagnetic fcc Ni and α-Ga.", "Our list of phases has no other structure of this formula, so none was compared."], "structure": {"cell": {"a": 7.22, "c": 4.425}, "sites": [["La", "3f", 0.397, 0, 0], ["Ni", "1a", 0, 0, 0], ["Ga", "2d", "1/3", "2/3", 0.5], ["Ga", "3g", 0.7749, 0, 0.5]], "relaxed_in": "r²SCAN", "before_relaxation": {"source": "a calculated one from the Open Quantum Materials Database", "space_group": "P-62m", "cell": {"a": 7.213, "c": 4.417}, "sites": [["La", "3f", 0.3995, 0, 0], ["Ni", "1a", 0, 0, 0], ["Ga", "2d", "1/3", "2/3", 0.5], ["Ga", "3g", 0.7728, 0, 0.5]]}}, "values": {"formation_energy_eV_per_atom": -0.626, "energy_above_hull_meV_per_atom": 125, "cohesive_energy_eV_per_atom": 4.03, "band_gap_eV": 0.0, "states_at_fermi_level_per_eV_per_atom": 0.52, "unenhanced_sommerfeld_coefficient_mJ_per_K2_per_mol_of_atoms": 1.22, "density_g_per_cm3": 6.85, "volume_Å3_per_atom": 22.2, "magnetic_order": "none", "dimensions_of_bonding": 3, "is_polar": false, "nearest_neighbours_Å": {"Ni–Ga": 2.75, "Ga–Ga": 2.82, "La–Ni": 2.87}, "neighbours": {"La": "1 Ni at 2.87 Å, 10 Ga (4 at 3.13, 4 at 3.33 and 2 at 3.51 Å) and 4 La at 3.83 Å", "Ni": "6 Ga at 2.75 Å and 3 La at 2.87 Å", "Ga1": "3 Ga at 2.88 Å and 6 La at 3.13 Å", "Ga2": "2 Ni at 2.75 Å, 4 Ga (2 at 2.82 and 2 at 2.88 Å) and 6 La (4 at 3.33 and 2 at 3.51 Å)"}, "lowest_mixture_of_other_formulas": [{"formula": "LaGa2", "space_group": "P6/mmm", "share_of_atoms": 0.667, "formation_energy_eV_per_atom": -0.819, "structure_is_from": "the Materials Project"}, {"formula": "LaNiGa", "space_group": "P2_1/c", "share_of_atoms": 0.333, "formation_energy_eV_per_atom": -0.615, "structure_is_from": "the Materials Project"}], "energy_above_that_mixture_meV_per_atom": 125}, "notes_on_the_results": {"notes": ["The relaxed crystal is itself among the listed phases, one built by analogy with a form of Tm₃NiGa₅.", "No lower state came from starting with parallel or opposed spins."]}, "run_times": {"relaxation_and_ground_state": ["The learned potential PET-OMat, first guess at the structure, which DFT may not use (9 atoms): 12 s on 4 vCPUs (AMD EPYC).", "r²SCAN single point, 8 runs: from 14 s (9 atoms, 200 k-points, light settings) to 35 s (18 atoms, 100 k-points, spin-polarised, light settings) on 4 vCPUs, summing to 3.4 min.", "r²SCAN single point, 2 runs (18 atoms, 144 k-points, spin-polarised, light settings): 19 to 35 s each on 16 vCPUs.", "r²SCAN relaxation (9 atoms, 243 k-points, 5 steps): 28 s on 4 vCPUs (AMD EPYC).", "r²SCAN single point with band energies (9 atoms, 324 k-points, bands at 116 k-points): 12 s on 16 vCPUs (AMD EPYC).", "Together these used 34 vCPU-minutes."]}}